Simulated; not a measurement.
{"formula": "Ba3SrSi2", "space_group": "Pmc2_1", "property": "orbital make-up of the electronic states", "method": {"name": "r²SCAN, with Löwdin's projections of the states", "program": "our DFT code", "known_error": "In our tests on 61 crystals, our DFT code and VASP agreed within 0.05 eV on a centre and 1 point on a share nine times in ten, but another choice of orbitals often changes a share by 10 to 60% of itself, and typically moves a centre by 0.1 eV, or by 0.3 for an early metal's d and 0.7 for a metal's p."}, "notes": ["Our DFT code projects the states on free atoms' orbitals, made orthogonal by Löwdin's method, and our own script averages over energy, so counts and shares are approximate.", "A shell's centre is the mean energy of the middle 80% of its filled states, over all its element's atoms, and its marks are the means around their 10% and 90% points. Its count includes its share of the bonds, so a formally empty shell has one too.", "Energies are from the valence-band top, and states are counted down to −17 eV. A shell may have gaps between its marks, so its centre is a mean and needn't be a level. Weight in a distant band can pull a mark far out, and the centre too.", "The shares of the highest filled and the lowest empty state are means over any states that are degenerate with them. Those within 0.3 eV can differ, since a flatter band nearby can outweigh that state.", "The rest of the states lies in shells that aren't named, such as most elements' outer s, or in no orbital, as between the atoms. Most metals' empty p shells aren't projected on, so their neighbours' counts and shares take in part of that weight.", "The empty d shells of Ba and Sr are projected on for the shares, and not for the counts.", "The d shells of Ba and Sr are wide enough to take in part of the neighbours' states, so their weight in the filled states can be too high.", "These states are calculated without spin–orbit coupling, which would split Ba 5p."], "caution": "The crystal's structure or ground state is in some doubt; see the notes after the results.", "structure": {"cell": {"a": 5.372, "b": 10.114, "c": 8.278}, "sites": [["Ba", "2a", 0, 0.0798, 0], ["Ba", "2a", 0, 0.3345, 0.3673], ["Ba", "2b", 0.5, 0.1685, 0.6642], ["Sr", "2b", 0.5, 0.4166, 0.0308], ["Si", "2a", 0, 0.3514, 0.7741], ["Si", "2b", 0.5, 0.1528, 0.2586]], "relaxed_in": "r²SCAN", "starting_structure": "a calculated one from the Alexandria database"}, "values": {"filled_shells": {"Ba 5p": {"electrons_per_atom": 6.0, "centre_eV": -13.81, "lower_mark_eV": -14.2, "upper_mark_eV": -13.5}, "Si 3p": {"electrons_per_atom": 4.3, "centre_eV": -0.84, "lower_mark_eV": -1.7, "upper_mark_eV": -0.3}}, "shares_within_0.3_eV_of_the_valence_band_top_percent": {"Si 3p": 66, "Ba 5d": 21, "Sr 4d": 5, "the rest": 8}, "shares_within_0.3_eV_of_the_conduction_band_bottom_percent": {"Ba 5d": 62, "Sr 4d": 19, "Si 3p": 9, "the rest": 10}, "shares_of_the_highest_filled_state_percent": {"Si 3p": 76, "Ba 5d": 15, "Sr 4d": 4, "the rest": 5}, "shares_of_the_lowest_empty_state_percent": {"Ba 5d": 59, "Sr 4d": 22, "Si 3p": 6, "the rest": 13}}, "ground_state": {"method": "r²SCAN", "program": "our DFT code", "energy_above_hull_meV_per_atom": 34, "magnetic_order": "none"}, "notes_on_the_results": {"notes": ["The highest energy at which Ba 5p holds most of the states is −13.42 eV, and the next band begins 6.70 eV above that.", "The remaining notes are on the crystal's structure and ground state.", "In r²SCAN, a gap as narrow as this crystal's is often half the real one, or less."]}, "run_times": {"this_property": ["Our DFT code, r²SCAN single point with density of states, 2 runs (12 atoms, 72 k-points, 462-point k-mesh for the density of states): 43 to 50 s each on 16 vCPUs (AMD EPYC).", "Of these, the runs added for the analysis of the shells (methods run: r²SCAN) used 13 vCPU-minutes.", "Of these, the runs added for the analysis of the band edges (methods run: r²SCAN) used 11 vCPU-minutes.", "A calculation may also rest on runs that weren't added for it."]}}